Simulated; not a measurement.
{"formula": "FeRuPtGa", "space_group": "F-43m", "property": "magnetic ground state among collinear orders", "method": {"name": "r²SCAN", "program": "dft", "known_error": "On metals of V to Ni other than oxides and halides in our tests, it told rightly whether a magnet has a net moment or is an antiferromagnet in 82 of 96, made strong magnets' net moments 14% too large on average, and gave moments to 13 of 22 that have no magnetic order. Its competing phases and elements may have used any of our builds. Put on one zero, their energies agreed within 0.13 meV per atom in nine of ten, but about one magnetic run in fifty ended in another state."}, "notes": ["The moments are spins alone, and a site's is that within a sphere whose radius is about 0.4 of its atom's shortest bond.", "The values with spin–orbit coupling rest on a further run, with no atom moved and the spins started along c. All the others leave it out.", "Moments that are too large can reverse the polarisation's sign, as they do in iron.", "In our tests r²SCAN made most magnetic metals' net moments too large, a few by over half. A weak moment can be several times too large, and even a large one may not be real.", "The magnetic orders were compared without spin–orbit coupling, which is strong on Ru, and can change which is lowest."], "caution": "Some of these results are doubtful; see the notes after them.", "structure": {"cell": {"a": 6.044}, "sites": [["Fe", "4a", 0, 0, 0], ["Ru", "4c", 0.25, 0.25, 0.25], ["Pt", "4d", 0.75, 0.75, 0.75], ["Ga", "4b", 0.5, 0.5, 0.5]], "relaxed_in": "r²SCAN", "starting_structure": "a calculated one from the Alexandria database"}, "values": {"magnetic_order": "ferromagnetic", "kind_of_order_is_decided_in_this_method": true, "net_moment_μB_per_formula_unit": 4.5, "magnetisation_T": 0.95, "site_moments_μB": {"Fe": 3.33, "Ru": 0.93, "Pt": 0.28}, "spin_polarisation_at_fermi_level_percent": -31, "with_spin_orbit": {"sizes_of_spin_moments_μB": {"Fe": 3.33, "Ru": 0.93, "Pt": 0.29}, "net_spin_moment_μB_per_formula_unit": 4.5}, "without_it_on_the_same_k_points": {"sizes_of_spin_moments_μB": {"Fe": 3.33, "Ru": 0.93, "Pt": 0.29}, "net_spin_moment_μB_per_formula_unit": 4.51}, "list_of_orders": [{"order": "parallel spins", "energy_meV_per_magnetic_atom": 0}, {"order": "spins opposed in 1/3 of the Fe–Fe pairs at 4.27 Å and 1/3 at 6.04 Å", "energy_meV_per_magnetic_atom": 98}, {"order": "spins opposed in 2/3 of the Fe–Fe pairs at 4.27 Å and none at 6.04 Å", "energy_meV_per_magnetic_atom": 125}, {"order": "spins opposed in 2/3 of the Fe–Fe pairs at 4.27 Å and 1/3 at 6.04 Å", "energy_meV_per_magnetic_atom": 127}]}, "ground_state": {"method": "r²SCAN", "program": "dft", "energy_above_hull_meV_per_atom": 0}, "notes_on_the_results": {"notes": ["By their coarse meshes of k-points, the list's energies can be several meV off.", "The polarisation is averaged over about 0.1 eV, and is negative since it favours the minority spin.", "This is the lowest state found from seven collinear starts. The list's distances and energies, per Fe, are from rougher runs with fewer k-points, on the structure relaxed from parallel spins. With the full k-points, and relaxed only where that promised a gain, the best other state of short period (spins opposed in 2/3 of the pairs at 4.27 Å and none at 6.04 Å) lies 130 meV per Fe higher. An order that turns over less often, as with two layers up and two down, or unevenly, as with one spin in four, lies closer to parallel spins, at +98 meV per Fe in the rougher runs, but isn't counted as the best other state. The list leaves out further states, from +173 up."]}}